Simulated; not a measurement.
{"formula": "HfS3", "space_group": "P2_1/m", "property": "core-level binding energy in X-ray photoemission", "of": {"line": "Hf 4f7/2"}, "method": {"name": "HSE06 without the valence electrons' spin–orbit coupling, with a core electron taken out of one atom in a supercell of 32 atoms, and the valence electrons relaxed (ΔSCF)", "program": "dft", "known_error": "In our tests without moments, this calculation in HSE06 put 15 measured lines of elements past Ti too low by 0.4 to 2.8 eV, so only differences between one element's crystals should be set against measurements."}, "notes": ["The hole leaves the supercell charged. The DFT code adds 0.35 eV for its periodic images, with the electrons' permittivity of 5.2 to 7.8 that it gives in r²SCAN.", "Counted from the valence band's top, an energy tells as much of that top as of the atom's charge, and a spectrum that is counted from the Fermi level would lie higher.", "The energies are the calculation's own, with no measured line to set their scale. In the supercell, the DFT code's search for a lower state of the electrons was off. Satellites, vibrations and surfaces are left out.", "The remaining notes are on the crystal's structure and ground state.", "The gap in r²SCAN+rVV10 is typically 20 to 30% too narrow, by our tests."], "values": {"binding_energy_from_the_valence_band_top_eV": 14.69, "counted_from": "the valence band's top"}, "structure": {"cell": {"a": 5.104, "b": 3.596, "c": 8.987, "beta": 97.43}, "sites": [["Hf", "2e", 0.215, 0.25, 0.3453], ["S", "2e", 0.0301, 0.25, 0.8276], ["S", "2e", 0.6232, 0.25, 0.8301], ["S", "2e", 0.7377, 0.25, 0.4467]], "relaxed_in": "r²SCAN+rVV10", "starting_structure": "a calculated one from the Materials Project"}, "ground_state": {"method": "r²SCAN+rVV10", "program": "dft", "energy_above_hull_meV_per_atom": 0, "magnetic_order": "none"}, "notes_on_the_results": {"notes": ["The same calculation in plain r²SCAN gives 15.59 eV. Part of that difference is the core's own, and alike in all of the element's crystals."]}, "run_times": {"this_property": ["HSE06 single point (8 atoms, 48 k-points): 16 s on 16 vCPUs (AMD EPYC).", "r²SCAN DFPT permittivity and Born charges with their ground state (8 atoms, 120 k-points, 120-point k-mesh for the density and further k-points of its own for the field's response): 24 s on 16 vCPUs (AMD EPYC).", "pydefect, image-charge correction: 2 s on 4 vCPUs (AMD EPYC).", "HSE06 ΔSCF core-level binding energy from a ground state and a spin-polarised core-hole run (32 atoms, 12 k-points): 18 min on 16 vCPUs (AMD EPYC).", "r²SCAN+rVV10 single point (8 atoms, 48 k-points): 9 s on 4 vCPUs (AMD EPYC).", "r²SCAN single point (8 atoms, 48 k-points): 7 s on 4 vCPUs (AMD EPYC).", "r²SCAN ΔSCF core-level binding energy from a ground state and a spin-polarised core-hole run (32 atoms, 12 k-points): 39 s on 16 vCPUs (AMD EPYC).", "Together these used 5.1 vCPU-hours."]}}